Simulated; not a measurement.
{"material": "Si₀.₅₉₃₇₅Ge₀.₄₀₆₂₅/Si₀.₈₇₅Sn₀.₁₂₅ on Ge(001)", "family": "junctions of silicon, germanium and tin", "design": {"substrate": "Ge", "face": "001", "first": "Si0.59375Ge0.40625", "second": "Si0.875Sn0.125"}, "junction": "Si₀.₅₉₃₇₅Ge₀.₄₀₆₂₅/Si₀.₈₇₅Sn₀.₁₂₅ on Ge(001)", "substrate": "Ge", "face": "001", "method": "VASP 6.6.1, with our DFT code for larger cells. Each layer is strained to the substrate's lattice and relaxed in r²SCAN+rVV10. Its band edges are HSE06's, plus the shift that spin–orbit coupling gives the valence edge in r²SCAN. A superlattice of the two, relaxed in r²SCAN, lines them up. An alloy's conduction edge is the centre of its lowest unfolded valley. An alloy's valence edge comes from the centre of its cell's three top levels, split again by the standard three-band formula, with its parents' calculated splitting under this strain and the cell's own strength of spin–orbit coupling. For both layers, our DFT code then relaxed the small cell and several random ones of 256 atoms in r²SCAN+rVV10, under the same strain, and calculated their levels in HSE06. The random cells' mean edges take the place of the small cell's. They are lined up with that cell by the mean potential at their atoms. The two programs' energies are matched at the small cell's highest filled and lowest empty levels, and our DFT code's unfolded weights are scaled to match VASP's in the small cell. The superlattice, the spin–orbit shift and the structures that are shown are the small cell's. In each random cell, the top levels that the strain leaves within 0.1 eV of the highest are averaged and split again, and a valley's centre leaves out levels over 1 eV above its median.", "check_against_measurements": {"summary": "Against 19 measured junctions on (001), the barrier for holes missed by 0.10 eV on average, which passed narrowly. Most were measured by only one laboratory each, 17 have pure silicon as one side, and only three differ in tin, by up to 10%. The four barriers for electrons all join silicon to alloys with at most 35% germanium, so those in germanium-rich or tin alloys are unchecked, as are junctions of germanium with its tin alloys, the (110) face and the gaps.", "properties": {"barrier for holes": {"bar": "met", "least_change_taken_as_resolved": "0.2 eV"}, "barrier for electrons": {"bar": "missed, with only four measured junctions against the six needed, though those were 0.05 eV off on average", "least_change_taken_as_resolved": "0.2 eV"}}}, "limits": "The atoms are at rest and the interfaces abrupt. Each layer is taken as coherent and uniform, whether or not it could be grown so. This method's gaps are mostly too small, by up to about 0.3 eV in cubic III–V compounds, 0.5 in cubic II–VI ones and 0.9 in ZnO, so it can close a narrow gap that is really open. The random cells' standard errors are only from the scatter between them, and their edges aren't known to have converged with their size. A widely spread valley's centre is only a rough stand-in for a band edge, since real states lie below it. It depends a little on how the two programs' energies are matched, and on how far up its levels are counted. Alloys of very unlike anions can have partly localised states above their valence edge. The check against measurements was made without the larger cells, so it doesn't test that step.", "definition": "A barrier is the step in energy that a carrier meets in passing from the first layer into the second, as the mean of the superlattice's two interfaces. For electrons it is the second layer's conduction edge less the first's, and for holes the first layer's valence edge less the second's.", "barriers_eV": {"HSE06": {"electrons": -0.04, "holes": 0.156}, "HSE06 with spin–orbit coupling": {"electrons": -0.04, "holes": 0.142}}, "alignment_as_calculated": "of type II, with electrons in the second layer and holes in the first, whose edges lie 0.59 eV apart, though its smaller barrier is near enough to zero for the method's error to change the type", "first_layer": {"material": "Si0.59375Ge0.40625", "cell": "one special quasirandom structure of 32 atoms, and 4 random cells of 256 for its edges", "unstrained_a_by_Vegards_law_A": 5.521, "mean_strain_in_plane_percent": 2.34, "strain_along_growth_axis_percent": -1.98, "mean_tensile_stress_in_plane_GPa": 3.9, "mean_bond_lengths_A": {"Ge–Ge": 2.456, "Si–Ge": 2.421, "Si–Si": 2.381}, "band_gap_eV": {"HSE06": 0.644, "HSE06 with spin–orbit coupling": 0.631}, "standard_errors_of_the_random_cells_mean_eV": {"valence_edge": 0.001, "conduction_edge": 0.001, "gap": 0.001}, "HSE06_valleys_above_conduction_edge_eV": {"Δ": [0.38, 0.38, 0.0], "X": [0.49, 0.49, 0.19], "L": [0.59, 0.59, 0.59, 0.59], "Γ": [1.6]}, "splitting_of_top_two_valence_bands_from_its_parents_under_this_strain_eV": 0.264, "small_cells_own_highest_level_above_the_valence_edge_eV": -0.01, "structure_before_relaxing": {"cell_A": [[7.99, 0.0, 0.0], [0.0, 7.99, 0.0], [0.0, 0.0, 10.805]], "symbols": ["Ge", "Si", "Si", "Si", "Ge", "Ge", "Si", "Si", "Ge", "Si", "Si", "Si", "Si", "Si", "Si", "Ge", "Ge", "Si", "Ge", "Si", "Si", "Ge", "Ge", "Ge", "Si", "Si", "Si", "Ge", "Si", "Ge", "Ge", "Si"], "positions_A": [[0.0, 0.0, 0.675], [1.998, 0.0, 2.026], [1.998, 1.998, 3.377], [0.0, 1.998, 4.727], [0.0, 0.0, 6.078], [1.998, 0.0, 7.428], [1.998, 1.998, 8.779], [0.0, 1.998, 10.13], [0.0, 3.995, 0.675], [1.998, 3.995, 2.026], [1.998, 5.993, 3.377], [0.0, 5.993, 4.727], [0.0, 3.995, 6.078], [1.998, 3.995, 7.428], [1.998, 5.993, 8.779], [0.0, 5.993, 10.13], [3.995, 0.0, 0.675], [5.993, 0.0, 2.026], [5.993, 1.998, 3.377], [3.995, 1.998, 4.727], [3.995, 0.0, 6.078], [5.993, 0.0, 7.428], [5.993, 1.998, 8.779], [3.995, 1.998, 10.13], [3.995, 3.995, 0.675], [5.993, 3.995, 2.026], [5.993, 5.993, 3.377], [3.995, 5.993, 4.727], [3.995, 3.995, 6.078], [5.993, 3.995, 7.428], [5.993, 5.993, 8.779], [3.995, 5.993, 10.13]]}, "structure_after_relaxing": {"cell_A": [[7.99, 0.0, 0.0], [0.0, 7.99, 0.0], [0.0, 0.0, 10.824]], "symbols": ["Ge", "Si", "Si", "Si", "Ge", "Ge", "Si", "Si", "Ge", "Si", "Si", "Si", "Si", "Si", "Si", "Ge", "Ge", "Si", "Ge", "Si", "Si", "Ge", "Ge", "Ge", "Si", "Si", "Si", "Ge", "Si", "Ge", "Ge", "Si"], "positions_A": [[0.015, 0.026, 0.702], [1.993, 0.003, 2.087], [2.008, 2.005, 3.388], [0.033, 2.03, 4.718], [0.014, -0.007, 6.034], [2.025, 0.001, 7.461], [1.977, 2.03, 8.791], [0.03, 2.003, 10.143], [0.012, 3.969, 0.708], [2.023, 3.994, 2.061], [1.976, 5.986, 3.367], [0.009, 5.959, 4.696], [0.038, 4.001, 6.055], [1.995, 3.994, 7.431], [2.03, 5.959, 8.784], [0.034, 5.988, 10.135], [3.979, -0.032, 0.71], [5.997, -0.021, 2.054], [5.981, 2.009, 3.394], [3.961, 2.001, 4.747], [3.982, 0.026, 6.059], [5.966, 0.005, 7.408], [6.015, 2.007, 8.811], [3.964, 2.032, 10.172], [3.983, 4.025, 0.715], [5.968, 4.018, 2.029], [6.014, 5.982, 3.371], [3.987, 5.99, 4.725], [3.958, 3.969, 6.077], [5.996, 3.99, 7.378], [5.958, 5.982, 8.802], [3.961, 5.958, 10.164]]}}, "second_layer": {"material": "Si0.875Sn0.125", "cell": "one special quasirandom structure of 32 atoms, and 4 random cells of 256 for its edges", "unstrained_a_by_Vegards_law_A": 5.569, "mean_strain_in_plane_percent": 1.45, "strain_along_growth_axis_percent": -1.25, "mean_tensile_stress_in_plane_GPa": 2.4, "mean_bond_lengths_A": {"Si–Si": 2.387, "Si–Sn": 2.549, "Sn–Sn": 2.704}, "band_gap_eV": {"HSE06": 0.76, "HSE06 with spin–orbit coupling": 0.733}, "standard_errors_of_the_random_cells_mean_eV": {"valence_edge": 0.008, "conduction_edge": 0.003, "gap": 0.007}, "HSE06_valleys_above_conduction_edge_eV": {"Δ": [0.23, 0.23, 0.0], "X": [0.34, 0.34, 0.15], "L": [0.81, 0.81, 0.81, 0.81], "Γ": [1.9]}, "splitting_of_top_two_valence_bands_from_its_parents_under_this_strain_eV": 0.15, "small_cells_own_highest_level_above_the_valence_edge_eV": 0.033, "structure_before_relaxing": {"cell_A": [[7.99, 0.0, 0.0], [0.0, 7.99, 0.0], [0.0, 0.0, 10.988]], "symbols": ["Si", "Si", "Si", "Si", "Si", "Si", "Si", "Si", "Si", "Si", "Si", "Si", "Si", "Si", "Si", "Si", "Si", "Si", "Si", "Sn", "Si", "Sn", "Si", "Sn", "Si", "Si", "Si", "Si", "Si", "Si", "Sn", "Si"], "positions_A": [[0.0, 0.0, 0.687], [1.998, 0.0, 2.06], [1.998, 1.998, 3.434], [0.0, 1.998, 4.807], [0.0, 0.0, 6.181], [1.998, 0.0, 7.554], [1.998, 1.998, 8.928], [0.0, 1.998, 10.301], [0.0, 3.995, 0.687], [1.998, 3.995, 2.06], [1.998, 5.993, 3.434], [0.0, 5.993, 4.807], [0.0, 3.995, 6.181], [1.998, 3.995, 7.554], [1.998, 5.993, 8.928], [0.0, 5.993, 10.301], [3.995, 0.0, 0.687], [5.993, 0.0, 2.06], [5.993, 1.998, 3.434], [3.995, 1.998, 4.807], [3.995, 0.0, 6.181], [5.993, 0.0, 7.554], [5.993, 1.998, 8.928], [3.995, 1.998, 10.301], [3.995, 3.995, 0.687], [5.993, 3.995, 2.06], [5.993, 5.993, 3.434], [3.995, 5.993, 4.807], [3.995, 3.995, 6.181], [5.993, 3.995, 7.554], [5.993, 5.993, 8.928], [3.995, 5.993, 10.301]]}, "structure_after_relaxing": {"cell_A": [[7.99, 0.0, 0.0], [0.0, 7.99, 0.0], [0.0, 0.0, 10.999]], "symbols": ["Si", "Si", "Si", "Si", "Si", "Si", "Si", "Si", "Si", "Si", "Si", "Si", "Si", "Si", "Si", "Si", "Si", "Si", "Si", "Sn", "Si", "Sn", "Si", "Sn", "Si", "Si", "Si", "Si", "Si", "Si", "Sn", "Si"], "positions_A": [[0.022, -0.0, 0.688], [1.962, -0.016, 2.089], [1.883, 2.011, 3.317], [0.04, 2.011, 4.75], [0.131, -0.009, 6.032], [1.947, -0.039, 7.556], [1.886, 1.997, 8.835], [0.029, 2.025, 10.323], [0.043, 4.007, 0.712], [1.963, 4.008, 2.09], [1.976, 5.968, 3.437], [0.022, 5.975, 4.778], [0.025, 4.002, 6.128], [1.963, 4.027, 7.563], [1.967, 5.988, 8.972], [0.131, 5.984, 10.435], [3.975, -0.088, 0.812], [6.03, -0.037, 2.063], [6.11, 1.994, 3.343], [3.962, 2.007, 4.761], [3.849, -0.114, 6.164], [6.025, 0.069, 7.463], [6.119, 2.125, 8.925], [3.981, 2.018, 10.327], [3.96, 4.089, 0.838], [6.032, 4.03, 2.067], [6.016, 5.992, 3.465], [3.972, 5.964, 4.793], [3.98, 4.085, 6.258], [6.036, 3.941, 7.464], [5.998, 5.89, 9.078], [3.849, 5.981, 10.45]]}}, "superlattice_before_relaxing": {"cell_A": [[7.99, 0.0, 0.0], [0.0, 7.99, 0.0], [0.0, 0.0, 32.733]], "symbols": ["Ge", "Si", "Si", "Si", "Ge", "Ge", "Si", "Si", "Ge", "Si", "Si", "Si", "Si", "Si", "Si", "Ge", "Ge", "Si", "Ge", "Si", "Si", "Ge", "Ge", "Ge", "Si", "Si", "Si", "Ge", "Si", "Ge", "Ge", "Si", "Ge", "Si", "Si", "Si", "Ge", "Si", "Si", "Si", "Ge", "Si", "Ge", "Si", "Si", "Si", "Si", "Ge", "Si", "Si", "Si", "Si", "Si", "Si", "Si", "Si", "Si", "Si", "Si", "Si", "Si", "Si", "Si", "Si", "Si", "Si", "Si", "Sn", "Si", "Sn", "Si", "Sn", "Si", "Si", "Si", "Si", "Si", "Si", "Sn", "Si", "Si", "Si", "Si", "Si", "Si", "Si", "Si", "Si", "Si", "Si", "Si", "Sn", "Si", "Si", "Si", "Si"], "positions_A": [[0.015, 0.026, 0.702], [1.993, 0.003, 2.087], [2.008, 2.005, 3.388], [0.033, 2.03, 4.718], [0.014, 7.983, 6.034], [2.025, 0.001, 7.461], [1.977, 2.03, 8.791], [0.03, 2.003, 10.143], [0.012, 3.969, 0.708], [2.023, 3.994, 2.061], [1.976, 5.986, 3.367], [0.009, 5.959, 4.696], [0.038, 4.001, 6.055], [1.995, 3.994, 7.431], [2.03, 5.959, 8.784], [0.034, 5.988, 10.135], [3.979, 7.959, 0.71], [5.997, 7.969, 2.054], [5.981, 2.009, 3.394], [3.961, 2.001, 4.747], [3.982, 0.026, 6.059], [5.966, 0.005, 7.408], [6.015, 2.007, 8.811], [3.964, 2.032, 10.172], [3.983, 4.025, 0.715], [5.968, 4.018, 2.029], [6.014, 5.982, 3.371], [3.987, 5.99, 4.725], [3.958, 3.969, 6.077], [5.996, 3.99, 7.378], [5.958, 5.982, 8.802], [3.961, 5.958, 10.164], [0.015, 0.026, 11.526], [1.993, 0.003, 12.91], [2.008, 2.005, 14.212], [0.033, 2.03, 15.541], [0.012, 3.969, 11.532], [2.023, 3.994, 12.885], [1.976, 5.986, 14.191], [0.009, 5.959, 15.52], [3.979, 7.959, 11.534], [5.997, 7.969, 12.877], [5.981, 2.009, 14.217], [3.961, 2.001, 15.57], [3.983, 4.025, 11.538], [5.968, 4.018, 12.852], [6.014, 5.982, 14.195], [3.987, 5.99, 15.548], [0.022, 7.99, 16.923], [1.962, 7.974, 18.324], [1.883, 2.011, 19.552], [0.04, 2.011, 20.986], [0.131, 7.981, 22.268], [1.947, 7.951, 23.792], [1.886, 1.997, 25.07], [0.029, 2.025, 26.558], [0.043, 4.007, 16.948], [1.963, 4.008, 18.325], [1.976, 5.968, 19.673], [0.022, 5.975, 21.013], [0.025, 4.002, 22.363], [1.963, 4.027, 23.798], [1.967, 5.988, 25.207], [0.131, 5.984, 26.671], [3.975, 7.902, 17.047], [6.03, 7.953, 18.298], [6.11, 1.994, 19.579], [3.962, 2.007, 20.997], [3.849, 7.876, 22.4], [6.025, 0.069, 23.699], [6.119, 2.125, 25.16], [3.981, 2.018, 26.562], [3.96, 4.089, 17.073], [6.032, 4.03, 18.303], [6.016, 5.992, 19.7], [3.972, 5.964, 21.029], [3.98, 4.085, 22.493], [6.036, 3.941, 23.7], [5.998, 5.89, 25.313], [3.849, 5.981, 26.685], [0.022, 7.99, 27.922], [1.962, 7.974, 29.323], [1.883, 2.011, 30.55], [0.04, 2.011, 31.984], [0.043, 4.007, 27.946], [1.963, 4.008, 29.324], [1.976, 5.968, 30.671], [0.022, 5.975, 32.012], [3.975, 7.902, 28.046], [6.03, 7.953, 29.297], [6.11, 1.994, 30.577], [3.962, 2.007, 31.995], [3.96, 4.089, 28.072], [6.032, 4.03, 29.301], [6.016, 5.992, 30.698], [3.972, 5.964, 32.027]]}, "superlattice_after_relaxing": {"cell_A": [[7.99, 0.0, 0.0], [0.0, 7.99, 0.0], [0.0, 0.0, 32.733]], "symbols": ["Ge", "Si", "Si", "Si", "Ge", "Ge", "Si", "Si", "Ge", "Si", "Si", "Si", "Si", "Si", "Si", "Ge", "Ge", "Si", "Ge", "Si", "Si", "Ge", "Ge", "Ge", "Si", "Si", "Si", "Ge", "Si", "Ge", "Ge", "Si", "Ge", "Si", "Si", "Si", "Ge", "Si", "Si", "Si", "Ge", "Si", "Ge", "Si", "Si", "Si", "Si", "Ge", "Si", "Si", "Si", "Si", "Si", "Si", "Si", "Si", "Si", "Si", "Si", "Si", "Si", "Si", "Si", "Si", "Si", "Si", "Si", "Sn", "Si", "Sn", "Si", "Sn", "Si", "Si", "Si", "Si", "Si", "Si", "Sn", "Si", "Si", "Si", "Si", "Si", "Si", "Si", "Si", "Si", "Si", "Si", "Si", "Sn", "Si", "Si", "Si", "Si"], "positions_A": [[-0.015, 0.007, 0.654], [1.972, -0.012, 2.06], [2.004, 2.01, 3.353], [0.037, 2.035, 4.711], [0.017, 7.994, 6.053], [2.029, 0.005, 7.481], [1.981, 2.032, 8.819], [0.036, 2.003, 10.178], [-0.009, 3.996, 0.638], [2.003, 4.017, 2.027], [1.949, 5.988, 3.371], [0.014, 5.958, 4.736], [0.042, 3.993, 6.075], [1.998, 3.99, 7.451], [2.032, 5.956, 8.807], [0.037, 5.984, 10.17], [4.004, 7.865, 0.757], [6.014, 7.948, 2.08], [5.982, 2.018, 3.381], [3.954, 2.005, 4.732], [3.977, 0.031, 6.06], [5.961, 0.009, 7.425], [6.014, 2.007, 8.842], [3.961, 2.034, 10.209], [3.998, 4.127, 0.73], [5.983, 4.048, 2.03], [6.038, 5.981, 3.408], [3.978, 5.989, 4.723], [3.954, 3.967, 6.082], [5.993, 3.985, 7.396], [5.956, 5.981, 8.828], [3.957, 5.953, 10.202], [0.024, 0.026, 11.566], [2.0, 0.003, 12.969], [2.009, 1.996, 14.299], [0.016, 1.993, 15.627], [0.017, 3.966, 11.58], [2.023, 3.988, 12.956], [1.982, 5.989, 14.26], [-0.013, 5.989, 15.557], [3.974, 7.96, 11.569], [5.993, 7.97, 12.901], [5.984, 1.99, 14.267], [3.981, 1.988, 15.648], [3.981, 4.02, 11.592], [5.97, 4.01, 12.905], [6.012, 5.994, 14.219], [4.012, 5.995, 15.61], [-0.003, 7.95, 16.917], [1.975, 7.955, 18.264], [1.874, 2.019, 19.471], [0.061, 2.013, 20.957], [0.142, 7.971, 22.226], [1.948, 7.947, 23.765], [1.884, 1.997, 25.042], [0.035, 2.029, 26.539], [-0.013, 4.025, 16.903], [1.976, 4.019, 18.213], [2.005, 5.954, 19.613], [0.028, 5.967, 20.948], [0.033, 4.007, 22.329], [1.963, 4.03, 23.774], [1.968, 5.988, 25.186], [0.14, 5.984, 26.66], [4.003, 8.005, 16.989], [6.021, 7.972, 18.292], [6.121, 1.991, 19.583], [3.943, 2.01, 20.953], [3.844, 7.879, 22.368], [6.03, 0.068, 23.666], [6.122, 2.127, 25.138], [3.976, 2.023, 26.542], [4.012, 3.972, 16.967], [6.02, 4.002, 18.29], [5.991, 5.986, 19.661], [3.971, 5.958, 21.009], [3.978, 4.079, 22.469], [6.04, 3.941, 23.672], [5.999, 5.889, 25.299], [3.841, 5.978, 26.673], [0.027, 7.997, 27.907], [1.962, 7.989, 29.322], [1.888, 1.99, 30.619], [-0.024, 1.995, 31.98], [0.057, 4.005, 27.943], [1.958, 4.002, 29.371], [1.968, 6.004, 30.69], [-0.005, 6.002, 32.017], [3.967, 7.905, 28.027], [6.026, 7.954, 29.266], [6.099, 2.0, 30.529], [4.018, 2.015, 32.027], [3.941, 4.089, 28.072], [6.032, 4.036, 29.268], [6.02, 5.994, 30.666], [3.997, 5.98, 32.001]]}, "run_times": ["r²SCAN+rVV10 relaxation of the 32-atom cell in our DFT code, 2 runs (32 atoms): 12 to 18 s each on 16 vCPUs (AMD EPYC, Intel Xeon).", "HSE06 levels of the 32-atom cell in our DFT code, 2 runs (32 atoms): 17 to 25 s each on 16 vCPUs (AMD EPYC).", "r²SCAN+rVV10 relaxation of a random cell of 256 atoms in our DFT code, 8 runs (256 atoms): 85 to 180 s each on 32 vCPUs (AMD EPYC, Intel Xeon).", "HSE06 levels of a random cell of 256 atoms in our DFT code, 7 runs (256 atoms): 14 to 21 s each on one H200.", "HSE06 levels of a random cell of 256 atoms in our DFT code (256 atoms): 18 s on one H100."]}